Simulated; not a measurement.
{"formula": "Rh4AgZn5", "space_group": "P4/mmm", "property": "orbital make-up of the electronic states", "method": {"name": "r²SCAN, with Löwdin's projections of the states", "program": "our DFT code", "known_error": "In our tests on 61 crystals, our DFT code and VASP agreed within 0.05 eV on a centre and 1 point on a share nine times in ten, but another choice of orbitals often changes a share by 10 to 60% of itself, and typically moves a centre by 0.1 eV, or by 0.3 for an early metal's d and 0.7 for a metal's p."}, "notes": ["Our DFT code projects the states on free atoms' orbitals, made orthogonal by Löwdin's method, and our own script averages over energy, so counts and shares are approximate.", "A shell's centre is the mean energy of the middle 80% of its filled states, over all its element's atoms, and its marks are the means around their 10% and 90% points. Its count includes its share of the bonds, so a formally empty shell has one too.", "In our tests against measurement (in arXiv:1505.05245 and arXiv:2007.11150), r²SCAN put the d states of Zn and Cd 1.6 to 3.2 eV too high.", "Energies are from the Fermi level, and states are counted down to −12 eV, or −17 for Zn 3d. A shell may have gaps between its marks, so its centre is a mean and needn't be a level. Weight in a distant band can pull a mark far out, and the centre too.", "Densities of states are of both spins, and are converged to about 5%, except beside narrow peaks and in dips. Those at the Fermi level are averaged over about 0.1 eV, so beside a steep edge they take in its tail.", "The rest of the states lies in shells that aren't named, such as most elements' outer s, or in no orbital, as between the atoms. Most metals' empty p shells aren't projected on, so their neighbours' counts and shares take in part of that weight."], "structure": {"cell": {"a": 3.031, "c": 14.932}, "sites": [["Rh", "2g", 0, 0, 0.2048], ["Rh", "2g", 0, 0, 0.4023], ["Ag", "1a", 0, 0, 0], ["Zn", "1d", 0.5, 0.5, 0.5], ["Zn", "2h", 0.5, 0.5, 0.1137], ["Zn", "2h", 0.5, 0.5, 0.3052]], "relaxed_in": "r²SCAN", "starting_structure": "a calculated one from the Alexandria database"}, "values": {"filled_shells": {"Rh 4d": {"electrons_per_atom": 8.7, "centre_eV": -2.04, "lower_mark_eV": -4.8, "upper_mark_eV": -0.6}, "Ag 4d": {"electrons_per_atom": 9.9, "centre_eV": -5.46, "lower_mark_eV": -7.1, "upper_mark_eV": -4.3}, "Zn 3d": {"electrons_per_atom": 10.0, "centre_eV": -6.96, "lower_mark_eV": -7.6, "upper_mark_eV": -6.0}}, "states_at_the_fermi_level_per_eV_per_atom": 0.34, "mean_states_per_eV_per_atom_in_ranges_from_the_fermi_level": {"−1.5 to 0 eV": 1.03, "−0.3 to 0 eV": 0.4, "0 to 0.3 eV": 0.33, "0 to 1.5 eV": 0.28}, "shares_at_the_fermi_level_percent": {"Rh 4d": 66, "Zn 3d": 2, "Ag 4d": 1, "the rest": 31}, "states_at_the_fermi_level_per_eV_per_atom_of_its_element": {"Rh 4d": 0.57, "Ag 4d": 0.027, "Zn 3d": 0.015}}, "ground_state": {"method": "r²SCAN", "program": "our DFT code", "energy_above_hull_meV_per_atom": 23, "magnetic_order": "none"}, "notes_on_the_results": {"notes": ["Within 1.5 eV of the Fermi level the density of states, per eV and atom and averaged over about 0.1 eV, is highest (1.55) at −0.65 eV. It stays above half of that from −1.93 to −0.33 eV, which reaches beyond those 1.5 eV. Within 1.5 eV of the Fermi level it is lowest (0.22) at +0.60 eV."]}, "run_times": {"this_property": ["Our DFT code, r²SCAN single point with density of states (10 atoms, 432 k-points, 2,420-point k-mesh for the density of states): 17 s on 16 vCPUs (AMD EPYC)."]}}